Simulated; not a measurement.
{"formula": "Ag5PdF8", "space_group": "I-4", "property": "refractive index and optical absorption", "method": {"name": "r²SCAN by independent particles, moved to HSE06's gap, without excitons, local fields, phonons or spin–orbit coupling", "program": "dft", "known_error": "We have no test on magnets, and in our tests on 54 other crystals with direct gaps over 1.2 eV, it missed the refractive index measured below the gap by 3% on average."}, "notes": ["The onsets share the error of HSE06's gap. We have no test on such magnets, and in our tests on 44 magnetic insulators of 3d metals HSE06 missed the measured gap by 0.7 eV on average.", "Coordinates of k are in the reciprocal axes of the conventional cell.", "The remaining notes are on the crystal's structure and ground state.", "r²SCAN can choose the wrong magnetic order, or give one to a crystal that really has none."], "caution": "Some of these results are doubtful; see the notes after them.", "values": {"refractive_index_at_long_wavelengths": 2.51, "electronic_permittivity": 6.34, "refractive_index_at_589_nm": 0.98, "refractive_index_at_589_nm_by_polarisation": {"across c": 0.88, "along c": 1.18}, "birefringence_at_long_wavelengths": 0.304, "birefringence_at_589_nm": 0.306, "abbe_number": null, "onset_of_direct_absorption_at_1_per_μm_eV": 1.2, "onset_above_band_gap_eV": 0.15, "onset_of_direct_absorption_at_10_per_μm_eV": 1.22, "direct_absorption_at_589_nm_per_μm": 37, "efficiency_of_an_ideal_solar_cell_0.5_μm_thick_by_direct_absorption_percent": 27.0}, "structure": {"cell": {"a": 6.834, "c": 7.998}, "sites": [["Ag", "2a", 0, 0, 0], ["Ag", "8g", 0.0883, 0.2456, 0.6085], ["Pd", "2c", 0, 0.5, 0.25], ["F", "8g", 0.0433, 0.2127, 0.266], ["F", "8g", 0.0812, 0.3007, 0.9291]], "relaxed_in": "r²SCAN", "starting_structure": "a calculated one from the Alexandria database"}, "ground_state": {"method": "r²SCAN", "program": "dft", "energy_above_hull_meV_per_atom": 37, "magnetic_order": "ferromagnetic"}, "notes_on_the_results": {"notes": ["Every transition is moved up by 0.99 eV, which makes the least direct gap 1.20 eV, as in HSE06. The band gap in HSE06 is 1.06 eV, and without phonons nothing is absorbed between the two.", "The transition across r²SCAN's least direct gap, at the zone-boundary point k = (0.5, 0.5, 0), is weak: its Kane energy 2|p|²/m is 0.02 eV, as a mean over polarisations (0.04 across c and 0.00 along c). No transition at that point up to 3.0 eV higher has a mean Kane energy of 1 eV. But absorption is strong just above that gap, so the transition across the least direct gap doesn't describe the edge.", "Up to 8 eV, the mean ε₂, smoothed by 0.1 eV, has 5 peaks, of which the lowest in energy and the most prominent are 8.7 at 1.3 eV, 7.9 at 1.9 eV, 2.0 at 3.6 eV and 3.1 at 7.2 eV.", "Light of 589 nm lies above the direct gap, so the index there is the real part of a complex one, which we haven't tested and which can change fast with the wavelength. The mean index doesn't rise from 656 nm to 486, where it is 2.43 and 1.47, so it has no Abbe number.", "The mean indices, the absorption, its onsets and the efficiency are from n and k averaged over the three principal polarisations, whose permittivities are the eigenvalues of the complex tensor. The electronic permittivity is the mean of those eigenvalues in the static limit, and so needn't be the mean index squared. At 589 nm the three polarisations have indices of 0.88, 0.88 and 1.18, and coefficients 4πk/λ of 51, 51 and 8.5 per μm. Where the polarisations differ much, a real film or powder can be far from their mean, depending on its grains' size and orientation. For the first and second polarisations, ε₁ is negative, and a flat face would reflect 62% of the light, so the coefficient says how fast light dies away inside the crystal, and not how much of a beam is absorbed. Strong transitions at lower photon energies push at least one polarisation's ε₁ near or below zero there. Local fields and those transitions' lifetimes would move and weaken that resonance, so the values at this wavelength are only rough.", "Sunlight (AM1.5G) offers 45.3 mA/cm² above the band gap of 1.06 eV, of which a film 500 nm thick on a mirror, with no reflection at its front, absorbs 38.5 by direct transitions. With only the radiative loss of a perfect absorber with that gap, a film's efficiency would be 27.0%. That is as uncertain as the absorption near the edge.", "The shift exceeds the gap that it corrects, so the strength of the absorption near the edge is uncertain. Where that absorption is strong, the index is uncertain too, even at long wavelengths. In a magnet one shift for all transitions is crude, and those within an ion's own shell, which colour many such crystals, are missing.", "The remaining notes are on the crystal's structure and ground state.", "Without a U, the gap in r²SCAN of a compound with moments on an open d shell can be several times too narrow."]}, "run_times": {"this_property": ["HSE06 single point with band energies (14 atoms, 45 k-points, bands at 6 k-points, spin-polarised): 59 s on 16 vCPUs (AMD EPYC).", "r²SCAN single point with independent-particle optics (14 atoms, 256 k-points, 132 bands, k·p interpolation between the k-points, spin-polarised): 46 s on 16 vCPUs (AMD EPYC).", "r²SCAN single point with independent-particle optics (14 atoms, 256 k-points, 1 k-point for the optics, 22 empty bands, spin-polarised): 43 s on 16 vCPUs (AMD EPYC).", "Together these used 39 vCPU-minutes."]}}